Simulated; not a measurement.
{"formula": "Ag2PbHgCl6", "space_group": "R3", "property": "spin–orbit splittings at the band edges", "method": {"name": "r²SCAN with spin–orbit coupling", "program": "dft", "known_error": "In our tests on 11 semiconductors with no atom heavier than tellurium, r²SCAN's split-off energies were typically 5% under the measured ones (in Carrier and Wei, arXiv:cond-mat/0403409), while its gaps are usually too narrow, and its spin splittings have had only one test against measurement (Sakano et al., arXiv:1205.3005)."}, "notes": ["The bands, and so the gap, were made self-consistent with spin–orbit coupling, with no atom moved.", "Coordinates of k are in the reciprocal axes of the conventional cell.", "The remaining notes are on the crystal's structure and ground state.", "r²SCAN+rVV10 puts Cu's and Ag's filled d levels too high, so such a compound's gap is typically 1 to 2 eV too narrow, and can close."], "structure": {"cell": {"a": 6.921, "c": 18.58}, "sites": [["Ag", "3a", 0, 0, 0], ["Ag", "3a", 0, 0, 0.4936], ["Pb", "3a", 0, 0, 0.1982], ["Hg", "3a", 0, 0, 0.6956], ["Cl", "9b", 0.0213, 0.7121, 0.5985], ["Cl", "9b", 0.0132, 0.3436, 0.7608]], "relaxed_in": "r²SCAN+rVV10", "starting_structure": "a calculated one from the Alexandria database"}, "values": {"r²SCAN_gap_without_the_coupling_eV": 2.03, "r²SCAN_gap_with_the_coupling_eV": 1.93, "valence_top_at": "Γ", "conduction_bottom_at": "near k = (0.47, −0.03, 0.46)", "valence_spin_splitting_meV": 0, "valence_spin_splitting_coefficient_α_eV_Å": 0.06, "conduction_spin_splitting_meV": 22, "conduction_spin_splitting_coefficient_α_eV_Å": 0.24}, "ground_state": {"method": "r²SCAN+rVV10", "program": "dft", "energy_above_hull_meV_per_atom": 47, "magnetic_order": "none"}, "notes_on_the_results": {"notes": ["Without the coupling, neither edge is a threefold level that lies clear of the other bands, so no split-off energy is given.", "Spins at the valence edge: the band's two branches lie within 1 meV of each other. Near Γ they part by 2αk, with a linear coefficient α of 0.06 eV Å across [0 0 1] and next to nothing along it. The spins keep mostly to one axis, along [0 0 1]. Their component along it makes up 100% of their squared length, with each direction of k weighted by its splitting squared. But the spin–orbit field that splits the branches keeps less to one axis than the spins do, since they follow it more fully along some axes than along others. The field's share, which is the largest α² over the sum of α² along α's three principal axes, is 48%, and counts as the overall share. Rashba's pattern makes up 0% of the spins' squared length, with the same weights.", "Spins at the conduction edge: the band's two branches lie 22 meV apart. The edge lies 0.052 Å⁻¹ from the zone-boundary point k = (0.5, 0, 0.5), where time reversal makes them meet, and 5.2 meV lower than the band there. Near that point they part by 2αk, with a linear coefficient α of 0.24 eV Å roughly along [3 2 1] and next to nothing across it. The spins keep mostly to one axis, roughly along [1 1 0]. Their component along it makes up 99% of their squared length, with each direction of k weighted by its splitting squared. The points that are equivalent to it, or nearly, have other axes, and over them all the share is 49%. Rashba's pattern makes up 30% of the spins' squared length, with the same weights."]}, "run_times": {"this_property": ["r²SCAN single point, 2 runs (10 atoms): 15 s (50 k-points) and 27 s (196 k-points) on 4 vCPUs (Intel Xeon).", "r²SCAN single point with band energies, 2 runs (10 atoms, 50 k-points): 20 s (bands at 42 k-points) and 22 s (bands at 32 k-points) on 4 vCPUs (Intel Xeon).", "r²SCAN+SOC single point with band energies (10 atoms, 50 k-points, with a search for the band edges over many further k-points): 43 s on 16 vCPUs (Intel Xeon).", "Together these used 17 vCPU-minutes."]}}